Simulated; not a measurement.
{"formula": "Zr2FeGe2", "space_group": "C2/m", "property": "Bader charges", "method": {"name": "r²SCAN, with Bader's analysis of the density", "program": "our DFT code", "known_error": "In our tests on over 100 crystals, our DFT code's and VASP's mean charges of an element differed by 0.01 e in the median, and by about 0.3 e at most, in perchlorates, where our DFT code's match a calculation with all the electrons."}, "notes": ["Sites are numbered by element in the order of the structure's list, and are given only where an element's atoms differ by 0.05 e or more.", "A Bader charge is not an oxidation state: in a salt it's usually smaller, and in an alloy it also counts how the atoms share the space.", "Our own script averages the atoms' charges, and gives any maximum of the density on a bond between two like atoms of a non-metal or metalloid to those atoms.", "Electrons between the atoms, as in an electride, count as an atom's unless the density has a maximum there.", "The remaining notes are on the crystal's structure and ground state.", "r²SCAN puts the magnetic metals Cr, Fe and Co too low in energy beside many of their compounds, so one that has been made can seem unstable, most of all where that element is among its competing phases.", "A non-collinear magnetic order, of which none was calculated, may be lower.", "r²SCAN can give a metal moments that are too large, or that the real one lacks, and can choose the wrong order."], "caution": "The crystal's structure or ground state is in some doubt; see the notes after the results.", "structure": {"cell": {"a": 10.131, "b": 3.964, "c": 9.761, "beta": 118.18}, "sites": [["Zr", "4i", 0.0045, 0, 0.328], ["Zr", "4i", 0.1875, 0, 0.1012], ["Fe", "4i", 0.286, 0, 0.6345], ["Ge", "4i", 0.3535, 0, 0.4242], ["Ge", "4i", 0.479, 0, 0.1204]], "relaxed_in": "r²SCAN", "starting_structure": "a calculated one, made by putting other elements into a structure from the Materials Project or the Crystallography Open Database and relaxing it with the learned potential PET-OMat"}, "values": {"mean_charges_e": {"Zr": 1.39, "Fe": -0.25, "Ge": -1.26}, "charges_of_unlike_sites_e": {"Zr1": 1.44, "Zr2": 1.34, "Ge1": -1.05, "Ge2": -1.48}, "mean_basin_volumes_Å3": {"Zr": 15.6, "Fe": 13.9, "Ge": 20.6}}, "ground_state": {"method": "r²SCAN", "program": "our DFT code", "energy_above_hull_meV_per_atom": 37, "magnetic_order": "antiferromagnetic"}, "notes_on_the_results": {"notes": ["The remaining notes are on the crystal's structure and ground state.", "Against the structure on which the magnetic orders were first compared, the lowest one's relaxation strains the crystal by up to 2.3% and shifts atoms by up to 0.07 Å."]}, "run_times": {"this_property": ["Our DFT code, r²SCAN single point with Bader charges (20 atoms, 400 k-points, spin-polarised): 2.9 min on 16 vCPUs (AMD EPYC)."]}}